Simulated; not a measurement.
{"formula": "TiCu4Zn3", "space_group": "P4/mmm", "property": "plasma frequency and Fermi velocity", "method": {"name": "r²SCAN", "program": "The DFT code and BoltzTraP2 26.3.1", "known_error": "In our tests on 28 metals, its plasma frequencies missed the measured ones by 13% in the median and were mostly too high, most of all in the magnets Fe and FeSn, at 1.7 and 2.6 times the measured."}, "notes": ["BoltzTraP2 interpolated the bands from 468 irreducible k-points. The sums over the Fermi surface are at 300 K, without spin–orbit coupling. The plasma frequency is Drude's, unscreened. All electrons are taken to have one mean free path λ, which isn't calculated. Correlations that make electrons heavier are left out."], "structure": {"cell": {"a": 4.16, "c": 5.943}, "sites": [["Ti", "1a", 0, 0, 0], ["Cu", "4i", 0, 0.5, 0.255], ["Zn", "1b", 0, 0, 0.5], ["Zn", "1c", 0.5, 0.5, 0], ["Zn", "1d", 0.5, 0.5, 0.5]], "relaxed_in": "r²SCAN", "starting_structure": "a calculated one from the Alexandria database"}, "values": {"plasma_frequency_eV": 4.41, "rms_fermi_velocity_1e5_m_per_s": 4.99, "resistivity_times_mean_free_path_1e-16_ohm_m2": 14.0, "lowest_plasma_frequency_eV": 3.91, "highest_plasma_frequency_eV": 4.64, "resistivity_times_mean_free_path_along_best_axis_1e-16_ohm_m2": 13.5, "resistivity_times_mean_free_path_along_worst_axis_1e-16_ohm_m2": 15.1}, "ground_state": {"method": "r²SCAN", "program": "dft", "energy_above_hull_meV_per_atom": 52, "magnetic_order": "none"}, "notes_on_the_results": {"notes": ["The plasma frequency is 4.64 eV in the ab plane and 3.91 along c, with a root mean square of 4.41. On their own k-mesh, these sums have 0.38 states per eV and atom at the Fermi level.", "The resistivity times λ is 13.5 × 10⁻¹⁶ Ω m² in the ab plane and 15.1 along c, with a harmonic mean of 14.0."]}, "run_times": {"this_property": ["r²SCAN single point with band energies, 2 runs (8 atoms, 490 k-points): 15 s (bands at 84 k-points) and 23 s (bands at 189 k-points) on 4 vCPUs (AMD EPYC).", "r²SCAN single point with band energies, 3 runs (8 atoms, 490 k-points): from 10 s (bands at 468 k-points) to 12 s (bands at 320 k-points) on 16 vCPUs (AMD EPYC), summing to 33 s.", "BoltzTraP2, band interpolation and Boltzmann transport, 3 runs (8 atoms, 6 bands): from 6 s (84 irreducible k-points) to 8 s (468 irreducible k-points) on 4 vCPUs (AMD EPYC), summing to 20 s.", "Together these used 13 vCPU-minutes."]}}